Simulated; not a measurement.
{"formula": "BiOI", "space_group": "P4/nmm", "property": "a first look at the phonon spectrum and its stability", "method": {"name": "harmonic phonons in a learned potential, starting from the crystal as relaxed in r²SCAN+rVV10", "program": "the learned potential PET-OMat", "settings": {"potential": "PET-OMat"}, "run_in": "PET-OMat", "by_quantity": ["standard entropy: PET-OMat, harmonic, on a structure that the potential relaxed and DFT didn't, at 298 K", "heat capacity: PET-OMat, harmonic, at constant volume, on a structure that the potential relaxed and DFT didn't, at 298 K", "highest phonon at Γ without LO–TO splitting: PET-OMat, harmonic, on a structure that the potential relaxed and DFT didn't"], "in_general": "The potential, and not DFT, relaxes the crystal. Force constants come from moving each atom in a supercell. A potential has no electric fields or spins, so the LO–TO splitting is missing. In PET-MAD, 14 of 217 non-magnetic crystals known at room temperature have imaginary modes, and nine in ten of the stable ones' entropies lie within 8% of measured ones (CRC Handbook; Robie and Hemingway, 1995). The potential gives the forces, and no DFT is run. Our own scripts relax the crystal, and find the force constants and frequencies at the calculated wavevectors. phonopy interpolates, and the scripts sum over its modes.", "caveats": ["The potential has no electric fields, so a polar insulator's LO–TO splitting is missing, and the top of its spectrum may be too low. PET-OMat learned no dispersion forces, so the low modes that move whole layers, chains or molecules are unsure."]}, "notes": ["Dispersion: every mode's frequency in cm⁻¹ along three lines from Γ, in the reciprocal axes of the conventional cell, up to the wave that doubles the primitive cell. A point with * is interpolated."], "values": {"has_no_imaginary_phonon_by_a_learned_potential": true, "lowest_optical_phonon_at_Γ_(negative_if_imaginary)_by_a_learned_potential_in_cm⁻¹": 40, "highest_phonon_at_Γ_without_the_LO_shift_by_a_learned_potential_in_cm⁻¹": 445, "lowest_phonon_among_the_waves_that_double_the_cell_(negative_if_imaginary)_by_a_learned_potential_in_cm⁻¹": 21, "most_imaginary_phonon_(negative_or_0_if_there_is_none)_by_a_learned_potential_in_cm⁻¹": 0, "top_of_the_phonon_spectrum_by_a_learned_potential_in_cm⁻¹": 476, "mean_phonon_frequency_by_a_learned_potential_in_cm⁻¹": 168, "ratio_of_the_lowest_phonon_gap's_upper_edge_to_its_lower_(1_if_there_is_no_gap)_by_a_learned_potential": 1.42, "zero-point_energy_by_a_learned_potential_in_meV_per_atom": 31.3, "vibrational_entropy_at_298_K_by_a_learned_potential_in_J/(K·mol_of_atoms)": 38.5, "harmonic_heat_capacity_at_298_K_by_a_learned_potential_in_J/(K·mol_of_atoms)": 23.0}, "structure": {"origin_choice": 2, "cell": {"a": 3.99, "c": 9.239}, "sites": [["Bi", "2c", 0.25, 0.25, 0.1319], ["O", "2a", 0.75, 0.25, 0], ["I", "2c", 0.25, 0.25, 0.6689]], "relaxed_in": "r²SCAN+rVV10", "starting_structure": "a measured one from the Crystallography Open Database"}, "notes_on_the_results": {"notes": ["Harmonic phonons in the learned potential PET-OMat, which learned PBE, from moving each atom in a supercell at least 16 Å across. The potential itself relaxed the crystal, to 26.62 Å³ per atom (9% more than in r²SCAN+rVV10, with c 7% longer), and every value here is for that structure, which DFT didn't relax. The potential has no electric fields, so a polar insulator's LO–TO splitting is missing, and the top of its spectrum may be too low. PET-OMat learned no dispersion forces, so the low modes that move whole layers, chains or molecules are unsure.", "Structure as PET-OMat, and not DFT, relaxed it: {\"group\": \"P4/nmm\", \"origin\": 2, \"cell\": {\"a\": 4.026, \"c\": 9.853}, \"sites\": [[\"Bi\", \"2c\", 0.25, 0.25, 0.1262], [\"O\", \"2a\", 0.75, 0.25, 0], [\"I\", \"2c\", 0.25, 0.25, 0.6826]]} Neighbours: Bi has 4 O at 2.37 Å and 4 I at 3.41 Å [BiO₄I₄ square antiprism]. O has 4 Bi at 2.37 Å. I has 4 Bi at 3.41 Å. The shortest Bi–Bi distance is 3.78 Å.", "Stability: no mode is imaginary at the wavevectors that were calculated, and the interpolation finds none between them, though it can miss a weak instability to a uniform strain.", "At Γ the optical modes are at 40 (×2), 59 (×2), 77 (×2), 96, 114, 149, 243 (×2), 349, 381 (×2) and 445 cm⁻¹. The whole spectrum's top is 476 cm⁻¹.", "On the zone's boundary, where a wave doubles the cell, the lowest mode at each point is 21 cm⁻¹ at Z, 52 cm⁻¹ at X, 52 cm⁻¹ at R, 61 cm⁻¹ at M and 62 cm⁻¹ at A. The softest has 93% of its kinetic energy on Bi, and moves the atoms mostly perpendicular to c. Bi moves furthest.", "Branches, with each element's share of their kinetic energy: 12 from 0 to 149 cm⁻¹ (50% I, 49% Bi); 6 from 211 to 476 cm⁻¹ (98% O). The gap between them is 62 cm⁻¹ wide, and the frequency of its upper edge is 1.42 times that of its lower edge.", "The mean frequency is 168 cm⁻¹. By element it is 86 for Bi, 335 for O and 83 for I. At 298 K the root-mean-square displacement along one axis, averaged over all directions, is 0.102 Å for Bi, 0.095 Å for O and 0.106 Å for I.", "The zero-point energy is 31.3 meV per atom, and the vibrational free energy, with it, is −35 meV per atom at 298 K, −185 at 600 K and −442 at 1000 K. At 298 K the entropy is 38.5 and the heat capacity at constant volume 23.0 J/(K·mol of atoms), which is 92% of 3R. These leave out anharmonicity, thermal expansion and any part of the electrons or spins.", "Along (ζ, 0, 0), ζ = 0: 0 (×3), 40 (×2), 59 (×2), 77 (×2), 96, 114, 149, 243 (×2), 349, 381 (×2), 445; ζ = 1/8*: 19, 22, 38, 42, 58, 68, 72, 76, 77, 102, 114, 143, 253, 296, 345, 379, 381, 430; ζ = 1/4: 34, 39, 47, 57, 67, 73, 74, 76, 89, 116 (×2), 132, 278, 339, 358, 370, 371, 408; ζ = 3/8*: 44, 47, 55, 57, 71, 73, 74, 80, 99, 108, 129, 132, 308, 335, 335, 356, 380, 386; ζ = 1/2: 52 (×2), 63 (×2), 65 (×2), 75 (×2), 104 (×2), 136 (×2), 332 (×2), 335 (×2), 369 (×2).", "Along (ζ, ζ, 0), ζ = 0: as above; ζ = 1/8*: 24, 27, 51, 57, 64, 72, 74, 76, 85, 102, 114, 139, 254, 327, 341, 371, 378, 423; ζ = 1/4: 43, 45, 60, 69, 73, 83, 84, 88, 101, 107, 107, 136, 223, 328, 334, 337, 398, 415; ζ = 3/8*: 49, 64, 72, 73, 77, 85, 88, 94, 100, 103, 133, 143, 217, 279, 302, 303, 419, 423; ζ = 1/2: 61 (×2), 78 (×2), 83 (×2), 97 (×2), 98 (×2), 145 (×2), 237 (×2), 284 (×2), 429 (×2).", "Along (0, 0, ζ), ζ = 0: as above; ζ = 1/8*: 8 (×2), 10, 40 (×2), 59 (×2), 76 (×2), 92, 117, 148, 243 (×2), 349, 381 (×2), 450; ζ = 1/4*: 15 (×2), 19, 41 (×2), 60 (×2), 75 (×2), 85, 122, 147, 243 (×2), 349, 381 (×2), 461; ζ = 3/8*: 20 (×2), 26, 41 (×2), 61 (×2), 73 (×2), 78, 126, 146, 243 (×2), 349, 381 (×2), 472; ζ = 1/2: 21 (×2), 29, 41 (×2), 62 (×2), 71 (×2), 75, 127, 146, 243 (×2), 349, 381 (×2), 476."]}, "run_times": {"this_calculation": ["The learned potential PET-OMat, relaxation, and finite-displacement phonons in a supercell (192 atoms, 36 displacements): 20 s on 4 vCPUs (Intel Xeon).", "phonopy, phonon spectrum and thermal properties from given force constants (6 atoms): 2 s on 4 vCPUs (Intel Xeon).", "phonopy, phonon dispersion from given force constants (6 atoms): 1 s on 4 vCPUs (Intel Xeon).", "Together these used 92 vCPU-seconds."]}}